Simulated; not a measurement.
{"formula": "Na2BaBr4", "space_group": "Cmcm", "property": "spin–orbit splittings at the band edges", "method": {"name": "r²SCAN with spin–orbit coupling", "program": "dft", "known_error": "In our tests on 11 semiconductors with no atom heavier than tellurium, r²SCAN's split-off energies were typically 5% under the measured ones (in Carrier and Wei, arXiv:cond-mat/0403409), while its gaps are usually too narrow, and its spin splittings have had only one test against measurement (Sakano et al., arXiv:1205.3005)."}, "notes": ["The bands, and so the gap, were made self-consistent with spin–orbit coupling, with no atom moved.", "The crystal has an inversion, which with time reversal keeps every level twofold, so no band's spins are split.", "Coordinates of k are in the reciprocal axes of the conventional cell.", "The remaining notes are on the crystal's structure and ground state.", "The gap of a halide in r²SCAN+rVV10 is typically 25 to 35% too narrow, by our tests."], "structure": {"cell": {"a": 4.375, "b": 13.616, "c": 14.152}, "sites": [["Na", "8f", 0, 0.3702, 0.0607], ["Ba", "4c", 0, 0.1136, 0.25], ["Br", "4a", 0, 0, 0], ["Br", "4c", 0, 0.4424, 0.25], ["Br", "8f", 0, 0.2735, 0.6174]], "relaxed_in": "r²SCAN+rVV10", "starting_structure": "a calculated one from the Alexandria database"}, "values": {"r²SCAN_gap_without_the_coupling_eV": 4.61, "r²SCAN_gap_with_the_coupling_eV": 4.5, "valence_top_at": "Γ", "conduction_bottom_at": "zone-boundary point k = (0, 1, 0)", "valence_spin_splitting_meV": 0, "valence_spin_splitting_coefficient_α_eV_Å": 0, "conduction_spin_splitting_meV": 0, "conduction_spin_splitting_coefficient_α_eV_Å": 0}, "ground_state": {"method": "r²SCAN+rVV10", "program": "dft", "energy_above_hull_meV_per_atom": 35, "magnetic_order": "none"}, "notes_on_the_results": {"notes": ["Without the coupling, neither edge is a threefold level that lies clear of the other bands, so no split-off energy is given."]}, "run_times": {"this_property": ["r²SCAN single point, 2 runs (14 atoms): 19 s (24 k-points) and 24 s (96 k-points) on 4 vCPUs (Intel Xeon).", "r²SCAN single point with band energies (14 atoms, 24 k-points, bands at 60 k-points): 12 s on 16 vCPUs (Intel Xeon).", "r²SCAN single point with band energies, 2 runs (14 atoms, 24 k-points, bands at 10 k-points): 19 to 20 s each on 4 vCPUs (Intel Xeon).", "r²SCAN+SOC single point with band energies (14 atoms, 24 k-points, with a search for the band edges over many further k-points): 9 s on 16 vCPUs (AMD EPYC).", "Together these used 11 vCPU-minutes."]}}